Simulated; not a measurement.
{"series": "Light impurities in β-W, between the sites", "what_changes": "the guest", "about": "These values are gathered from the members' own records, and the series may have further members that aren't given here. A pair of members is compared in the methods that have both. The methods disagree on it if two put it in opposite orders, each by more than any stated margin, and it's otherwise too close to tell if one is within that margin. Signs are counted likewise. A percentage is null where the mean size is within the margin. Agreement between methods doesn't show that they're right.", "quantities": [{"quantity": "the static solution energy from the guest's element, in eV", "methods_and_checks": [{"for": ["H"], "about": "Calculated in VASP, in an ideal crystal, at r²SCAN's structures, which began from learned potentials' searches. The other methods are single points. A check against measurements of hydrogen in metals met our marks for the heats of solution, solubilities and vacancies' binding or dissociation energies."}, {"for": ["He"], "about": "Calculated in VASP, in an ideal crystal, at r²SCAN's structures, which began from learned potentials' searches. The other methods are single points. A check against measurements of helium in metals had too few cases for a verdict."}, {"for": ["B", "C", "N", "O"], "about": "Calculated in VASP, in an ideal crystal, at r²SCAN's structures, which began from learned potentials' searches. The other methods are single points. A check against measurements of B, C, N or O in metals missed our marks for the heats of solution."}, {"for": ["F", "P", "S", "Cl", "Ar", "Br", "I"], "about": "Calculated in VASP, in an ideal crystal, at r²SCAN's structures, which began from learned potentials' searches. The other methods are single points. We found no sound measurement for this sort of guest and host, so these values are unchecked."}], "members": [{"member": "H", "note": "The guest's element is taken as H₂ gas.", "r²SCAN": 0.53, "r²SCAN+rVV10": 0.5, "PBEsol": 0.33, "RPBE": 0.65}, {"member": "He", "note": "The guest's element is taken as He gas.", "r²SCAN": 5.74, "r²SCAN+rVV10": 5.73, "PBEsol": 5.41, "RPBE": 5.79}, {"member": "B", "note": "The guest's element is taken as α-rhombohedral B.", "r²SCAN": 1.89, "r²SCAN+rVV10": 1.91, "PBEsol": 1.81, "RPBE": 1.74}, {"member": "C", "note": "The guest's element is taken as diamond, which is not its standard state.", "r²SCAN": 1.92, "r²SCAN+rVV10": 1.94, "PBEsol": 1.8, "RPBE": 1.76}, {"member": "N", "note": "The guest's element is taken as N₂ gas.", "r²SCAN": 0.67, "r²SCAN+rVV10": 0.54, "PBEsol": 0.27, "RPBE": 0.98}, {"member": "O", "note": "The guest's element is taken as O₂ gas.", "r²SCAN": -0.36, "r²SCAN+rVV10": -0.48, "PBEsol": -0.6, "RPBE": 0.1}, {"member": "F", "note": "The guest's element is taken as F₂ gas.", "r²SCAN": 2.01, "r²SCAN+rVV10": 1.93, "PBEsol": 2.04, "RPBE": 2.52}, {"member": "P", "note": "The guest's element is taken as P₂ gas, which is not its standard state.", "r²SCAN": 3.01, "r²SCAN+rVV10": 2.89, "PBEsol": 2.55, "RPBE": 3.03}, {"member": "S", "note": "The guest's element is taken as S₂ gas, which is not its standard state.", "r²SCAN": 3.4, "r²SCAN+rVV10": 3.25, "PBEsol": 2.77, "RPBE": 3.41}, {"member": "Cl", "note": "The guest's element is taken as Cl₂ gas.", "r²SCAN": 6.34, "r²SCAN+rVV10": 6.18, "PBEsol": 5.69, "RPBE": 6.42}, {"member": "Ar", "note": "The guest's element is taken as Ar gas.", "r²SCAN": 13.83, "r²SCAN+rVV10": 13.67, "PBEsol": 12.81, "RPBE": 13.79}, {"member": "Br", "note": "The guest's element is taken as Br₂ gas, which is not its standard state.", "r²SCAN": 9.2, "r²SCAN+rVV10": 9.07, "PBEsol": 8.42, "RPBE": 9.07}, {"member": "I", "note": "The guest's element is taken as I₂ gas, which is not its standard state. Its own record lists a doubt.", "r²SCAN": 12.09, "r²SCAN+rVV10": 11.94, "PBEsol": 11.12, "RPBE": 11.7}], "agreement": {"margin": 0.03, "all methods": {"on_each_member's_sign": {"agree": 12, "disagree": 1}, "on_each_pair's_order": {"agree": 74, "disagree": 1, "too_close_to_tell": 3}}, "r²SCAN+rVV10 against r²SCAN": {"on_each_member's_sign": {"agree": 13, "disagree": 0}, "on_each_pair's_order": {"agree": 75, "disagree": 0, "too_close_to_tell": 3}, "mean_difference": -0.0923, "mean_absolute_difference_as_percent_of_the_mean_size": 2.1, "mean_absolute_difference_in_changes_between_members_as_percent_of_their_mean_size": 1.5}, "PBEsol against r²SCAN": {"on_each_member's_sign": {"agree": 13, "disagree": 0}, "on_each_pair's_order": {"agree": 76, "disagree": 1, "too_close_to_tell": 1}, "mean_difference": -0.45, "mean_absolute_difference_as_percent_of_the_mean_size": 9.7, "mean_absolute_difference_in_changes_between_members_as_percent_of_their_mean_size": 7.8}, "RPBE against r²SCAN": {"on_each_member's_sign": {"agree": 12, "disagree": 1}, "on_each_pair's_order": {"agree": 77, "disagree": 0, "too_close_to_tell": 1}, "mean_difference": 0.0531, "mean_absolute_difference_as_percent_of_the_mean_size": 4.0, "mean_absolute_difference_in_changes_between_members_as_percent_of_their_mean_size": 5.7}}}, {"quantity": "the static migration barrier in the easiest direction, in eV", "methods_and_checks": [{"for": ["H"], "about": "Calculated in VASP, in an ideal crystal, at r²SCAN's structures, which began from learned potentials' searches. The other methods are single points. A check against measurements of hydrogen in metals missed our marks for the activation energies."}, {"for": ["He", "F", "P", "S", "Cl", "Ar", "Br", "I"], "about": "Calculated in VASP, in an ideal crystal, at r²SCAN's structures, which began from learned potentials' searches. The other methods are single points. We found no sound measurement for this sort of guest and host, so these values are unchecked."}, {"for": ["B", "C", "N", "O"], "about": "Calculated in VASP, in an ideal crystal, at r²SCAN's structures, which began from learned potentials' searches. The other methods are single points. A check against measurements of B, C, N or O in metals missed our marks for the diffusivities."}], "members": [{"member": "H", "r²SCAN": 0.28, "r²SCAN+rVV10": 0.29, "PBEsol": 0.3, "RPBE": 0.27}, {"member": "He", "note": "With vacancies in equilibrium, r²SCAN has only about 10^-1 of the guests as interstitials at 400 °C. Its own record lists a doubt.", "r²SCAN": 0.12, "r²SCAN+rVV10": 0.11, "PBEsol": 0.11, "RPBE": 0.1}, {"member": "B", "r²SCAN": 0.67, "r²SCAN+rVV10": 0.68, "PBEsol": 0.66, "RPBE": 0.63}, {"member": "C", "r²SCAN": 0.81, "r²SCAN+rVV10": 0.82, "PBEsol": 0.8, "RPBE": 0.76}, {"member": "N", "note": "Its own record lists a doubt.", "r²SCAN": 1.17, "r²SCAN+rVV10": 1.18, "PBEsol": 1.19, "RPBE": 1.12}, {"member": "O", "r²SCAN": 1.2, "r²SCAN+rVV10": 1.22, "PBEsol": 1.24, "RPBE": 1.1}, {"member": "F", "r²SCAN": 0.59, "r²SCAN+rVV10": 0.62, "PBEsol": 0.62, "RPBE": 0.5}, {"member": "P", "note": "With vacancies in equilibrium, r²SCAN has only about 10^-23 of the guests as interstitials at 400 °C.", "r²SCAN": 0.44, "r²SCAN+rVV10": 0.45, "PBEsol": 0.49, "RPBE": 0.48}, {"member": "S", "note": "With vacancies in equilibrium, r²SCAN has only about 10^-15 of the guests as interstitials at 400 °C.", "r²SCAN": 0.87, "r²SCAN+rVV10": 0.88, "PBEsol": 0.87, "RPBE": 0.86}, {"member": "Cl", "note": "With vacancies in equilibrium, r²SCAN has only about 10^-15 of the guests as interstitials at 400 °C.", "r²SCAN": 1.02, "r²SCAN+rVV10": 1.05, "PBEsol": 1.09, "RPBE": 0.96}, {"member": "Ar", "note": "With vacancies in equilibrium, r²SCAN has only about 10^-26 of the guests as interstitials at 400 °C.", "r²SCAN": 0.54, "r²SCAN+rVV10": 0.57, "PBEsol": 0.62, "RPBE": 0.46}, {"member": "Br", "note": "With vacancies in equilibrium, r²SCAN has only about 10^-32 of the guests as interstitials at 400 °C. Its own record lists a doubt.", "r²SCAN": 0.76, "r²SCAN+rVV10": 0.77, "PBEsol": 0.8, "RPBE": 0.72}, {"member": "I", "note": "With vacancies in equilibrium, r²SCAN has only about 10^-52 of the guests as interstitials at 400 °C. Its own record lists a doubt.", "r²SCAN": 0.76, "r²SCAN+rVV10": 0.77, "PBEsol": 0.81, "RPBE": 0.73}], "agreement": {"margin": 0.03, "all methods": {"on_each_member's_sign": {"agree": 13, "disagree": 0}, "on_each_pair's_order": {"agree": 71, "disagree": 0, "too_close_to_tell": 7}}, "r²SCAN+rVV10 against r²SCAN": {"on_each_member's_sign": {"agree": 13, "disagree": 0}, "on_each_pair's_order": {"agree": 76, "disagree": 0, "too_close_to_tell": 2}, "mean_difference": 0.0138, "mean_absolute_difference_as_percent_of_the_mean_size": 2.2, "mean_absolute_difference_in_changes_between_members_as_percent_of_their_mean_size": 3.0}, "PBEsol against r²SCAN": {"on_each_member's_sign": {"agree": 13, "disagree": 0}, "on_each_pair's_order": {"agree": 73, "disagree": 0, "too_close_to_tell": 5}, "mean_difference": 0.0285, "mean_absolute_difference_as_percent_of_the_mean_size": 4.7, "mean_absolute_difference_in_changes_between_members_as_percent_of_their_mean_size": 9.4}, "RPBE against r²SCAN": {"on_each_member's_sign": {"agree": 13, "disagree": 0}, "on_each_pair's_order": {"agree": 73, "disagree": 0, "too_close_to_tell": 5}, "mean_difference": -0.0415, "mean_absolute_difference_as_percent_of_the_mean_size": 6.7, "mean_absolute_difference_in_changes_between_members_as_percent_of_their_mean_size": 11.4}}}, {"quantity": "log₁₀ of a lone interstitial's diffusivity in m²/s, in the fastest direction at 400 °C, by transition-state theory with the guest's own vibrations", "methods_and_checks": [{"for": ["H"], "about": "Calculated in VASP, in an ideal crystal, at r²SCAN's structures, which began from learned potentials' searches. The other methods are single points. A check against measurements of hydrogen in metals missed our marks for the activation energies."}, {"for": ["He", "F", "P", "S", "Cl", "Ar", "Br", "I"], "about": "Calculated in VASP, in an ideal crystal, at r²SCAN's structures, which began from learned potentials' searches. The other methods are single points. We found no sound measurement for this sort of guest and host, so these values are unchecked."}, {"for": ["B", "C", "N", "O"], "about": "Calculated in VASP, in an ideal crystal, at r²SCAN's structures, which began from learned potentials' searches. The other methods are single points. A check against measurements of B, C, N or O in metals missed our marks for the diffusivities."}], "members": [{"member": "H", "r²SCAN": -8.8, "r²SCAN+rVV10": -8.8, "PBEsol": -8.8, "RPBE": -8.7}, {"member": "He", "note": "With vacancies in equilibrium, r²SCAN has only about 10^-1 of the guests as interstitials at 400 °C. Its own record lists a doubt.", "r²SCAN": -7.8, "r²SCAN+rVV10": -7.8, "PBEsol": -7.8, "RPBE": -7.7}, {"member": "B", "r²SCAN": -11.6, "r²SCAN+rVV10": -11.6, "PBEsol": -11.5, "RPBE": -11.3}, {"member": "C", "r²SCAN": -12.6, "r²SCAN+rVV10": -12.7, "PBEsol": -12.6, "RPBE": -12.3}, {"member": "N", "note": "Its own record lists a doubt.", "r²SCAN": -14.8, "r²SCAN+rVV10": -14.9, "PBEsol": -15.0, "RPBE": -14.5}, {"member": "O", "r²SCAN": -15.3, "r²SCAN+rVV10": -15.5, "PBEsol": -15.6, "RPBE": -14.6}, {"member": "F", "r²SCAN": -11.2, "r²SCAN+rVV10": -11.4, "PBEsol": -11.4, "RPBE": -10.5}, {"member": "P", "note": "With vacancies in equilibrium, r²SCAN has only about 10^-23 of the guests as interstitials at 400 °C.", "r²SCAN": -9.3, "r²SCAN+rVV10": -9.4, "PBEsol": -9.7, "RPBE": -9.7}, {"member": "S", "note": "With vacancies in equilibrium, r²SCAN has only about 10^-15 of the guests as interstitials at 400 °C.", "r²SCAN": -12.5, "r²SCAN+rVV10": -12.6, "PBEsol": -12.4, "RPBE": -12.4}, {"member": "Cl", "note": "With vacancies in equilibrium, r²SCAN has only about 10^-15 of the guests as interstitials at 400 °C.", "r²SCAN": -13.6, "r²SCAN+rVV10": -13.7, "PBEsol": -14.0, "RPBE": -13.2}, {"member": "Ar", "note": "With vacancies in equilibrium, r²SCAN has only about 10^-26 of the guests as interstitials at 400 °C.", "r²SCAN": -10.7, "r²SCAN+rVV10": -10.9, "PBEsol": -11.3, "RPBE": -10.1}, {"member": "Br", "note": "With vacancies in equilibrium, r²SCAN has only about 10^-32 of the guests as interstitials at 400 °C. Its own record lists a doubt.", "r²SCAN": -11.9, "r²SCAN+rVV10": -12.0, "PBEsol": -12.2, "RPBE": -11.6}, {"member": "I", "note": "With vacancies in equilibrium, r²SCAN has only about 10^-52 of the guests as interstitials at 400 °C. Its own record lists a doubt.", "r²SCAN": -12.7, "r²SCAN+rVV10": -12.8, "PBEsol": -13.1, "RPBE": -12.5}], "agreement": {"margin": 0.3, "all methods": {"on_each_member's_sign": {"agree": 13, "disagree": 0}, "on_each_pair's_order": {"agree": 69, "disagree": 0, "too_close_to_tell": 9}}, "r²SCAN+rVV10 against r²SCAN": {"on_each_member's_sign": {"agree": 13, "disagree": 0}, "on_each_pair's_order": {"agree": 73, "disagree": 0, "too_close_to_tell": 5}, "mean_difference": -0.1, "mean_absolute_difference_as_percent_of_the_mean_size": 0.9, "mean_absolute_difference_in_changes_between_members_as_percent_of_their_mean_size": 2.9}, "PBEsol against r²SCAN": {"on_each_member's_sign": {"agree": 13, "disagree": 0}, "on_each_pair's_order": {"agree": 70, "disagree": 0, "too_close_to_tell": 8}, "mean_difference": -0.2, "mean_absolute_difference_as_percent_of_the_mean_size": 2.0}, "RPBE against r²SCAN": {"on_each_member's_sign": {"agree": 13, "disagree": 0}, "on_each_pair's_order": {"agree": 73, "disagree": 0, "too_close_to_tell": 5}, "mean_difference": 0.285, "mean_absolute_difference_as_percent_of_the_mean_size": 2.9, "mean_absolute_difference_in_changes_between_members_as_percent_of_their_mean_size": 12.5}}}]}